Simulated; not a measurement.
{"formula": "Sr2UNpN6", "space_group": "C2/m", "property": "orbital make-up of the electronic states", "method": {"name": "r²SCAN, with Löwdin's projections of the states", "program": "our DFT code", "known_error": "In our tests on 61 crystals, our DFT code and VASP agreed within 0.05 eV on a centre and 1 point on a share nine times in ten, but another choice of orbitals often changes a share by 10 to 60% of itself, and typically moves a centre by 0.1 eV, or by 0.3 for an early metal's d and 0.7 for a metal's p."}, "notes": ["Our DFT code projects the states on free atoms' orbitals, made orthogonal by Löwdin's method, and our own script averages over energy, so counts and shares are approximate.", "A shell's centre is the mean energy of the middle 80% of its filled states, over all its element's atoms, and its marks are the means around their 10% and 90% points. Its count includes its share of the bonds, so a formally empty shell has one too.", "What a shell has below the lowest energy that is counted, as in the 2s bands of N, O and F, is left out, so its count can be short.", "Energies are from the Fermi level, and states are counted down to −12 eV. A shell may have gaps between its marks, so its centre is a mean and needn't be a level. Weight in a distant band can pull a mark far out, and the centre too.", "In reality the 5f states of U and Np are much changed by spin–orbit coupling and by correlation, which are left out, so their figures are only a rough guide.", "Densities of states are of both spins, and are converged to about 5%, except beside narrow peaks and in dips. Those at the Fermi level are averaged over about 0.1 eV, so beside a steep edge they take in its tail.", "The rest of the states lies in shells that aren't named, such as most elements' outer s, or in no orbital, as between the atoms. Most metals' empty p shells aren't projected on, so their neighbours' counts and shares take in part of that weight.", "The empty d shell of Sr is projected on for the shares, and not for the counts.", "The d shells of Sr, U and Np are wide enough to take in part of the neighbours' states, so their weight in the filled states and at the Fermi level can be too high.", "The remaining notes are on the crystal's structure and ground state.", "In our tests against measurement, r²SCAN bound U₂N₃ too strongly, by 0.12 to 0.15 eV per atom, though it had UN's formation energy right.", "DFT can miss strong correlation in the 5f bands of uranium and neptunium, so the real states at the Fermi level may be quite different."], "caution": "The crystal's structure or ground state is in some doubt; see the notes after the results.", "structure": {"cell": {"a": 10.24, "b": 5.949, "c": 6, "beta": 124.78}, "sites": [["Sr", "4i", 0.2515, 0, 0.7547], ["U", "2a", 0, 0, 0], ["Np", "2d", 0, 0.5, 0.5], ["N", "4i", 0.2745, 0, 0.3281], ["N", "8j", 0.0285, 0.2435, 0.7857]], "relaxed_in": "r²SCAN", "starting_structure": "a calculated one from the Alexandria database"}, "values": {"filled_shells": {"U 6d": {"electrons_per_atom": 2.2, "centre_eV": -3.08, "lower_mark_eV": -6.0, "upper_mark_eV": -1.2}, "U 5f": {"electrons_per_atom": 2.8, "centre_eV": -1.5, "lower_mark_eV": -3.8, "upper_mark_eV": -0.3}, "Np 6d": {"electrons_per_atom": 2.2, "centre_eV": -3.28, "lower_mark_eV": -7.1, "upper_mark_eV": -1.6}, "Np 5f": {"electrons_per_atom": 3.8, "centre_eV": -1.68, "lower_mark_eV": -3.2, "upper_mark_eV": -0.4}, "N 2p": {"electrons_per_atom": 3.8, "centre_eV": -2.08, "lower_mark_eV": -3.7, "upper_mark_eV": -0.4}}, "states_at_the_fermi_level_per_eV_per_atom": 0.47, "mean_states_per_eV_per_atom_in_ranges_from_the_fermi_level": {"−1.5 to 0 eV": 0.78, "−0.3 to 0 eV": 0.75, "0 to 0.3 eV": 0.28, "0 to 1.5 eV": 0.26}, "shares_at_the_fermi_level_percent": {"N 2p": 67, "Np 5f": 11, "U 5f": 10, "Sr 4d": 3, "U 6d": 2, "Np 6d": 2, "the rest": 6}, "states_at_the_fermi_level_per_eV_per_atom_of_its_element": {"Sr 4d": 0.062, "U 6d": 0.087, "U 5f": 0.49, "Np 6d": 0.077, "Np 5f": 0.5, "N 2p": 0.52}}, "ground_state": {"method": "r²SCAN", "program": "our DFT code", "energy_above_hull_meV_per_atom": 77, "magnetic_order": "none"}, "notes_on_the_results": {"notes": ["Within 1.5 eV of the Fermi level the density of states, per eV and atom and averaged over about 0.1 eV, is highest (1.12) at +1.05 eV. It stays above half of that from +0.98 to +1.13 eV. Unaveraged, it is under 0.002, as in a gap or a very light band, from about +0.53 to +1.03 eV.", "The remaining notes are on the crystal's structure and ground state.", "The crystal's relaxation began in space group P2_1/c with 20 atoms in the primitive cell, and ended within 0.03 Å of the higher symmetry of space group C2/m.", "Started from a learned potential's guess instead, DFT relaxes the crystal into another form, with space group P2_1/c and 15.23 Å³ per atom, which is 4 meV per atom lower.", "Spin–orbit coupling takes the ground state's density of states at the Fermi level from 0.47 to 0.36 per eV per atom."]}, "run_times": {"this_property": ["Our DFT code, r²SCAN single point with density of states, 2 runs (10 atoms, 448 k-points, 2,548-point k-mesh for the density of states): 63 s to 1.7 min each on 16 vCPUs (Intel Xeon).", "Of these, the runs added for the analysis of the shells (methods run: r²SCAN) used 28 vCPU-minutes.", "Of these, the runs added for the analysis of the Fermi level (methods run: r²SCAN) used 17 vCPU-minutes.", "A calculation may also rest on runs that weren't added for it."]}}